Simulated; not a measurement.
{"formula": "Ag3VO4", "space_group": "C2/c", "property": "cell", "units": {"volume": "Å³ per atom", "a": "Å", "b": "Å", "c": "Å", "β": "degrees"}, "notes": ["The measured volume is a single paper's, mostly at room temperature, and other papers' can differ from it by 1 or 2%.", "A calculated cell leaves out zero-point and thermal expansion, unless its method names them.", "The starting structure is a measured one from the Crystallography Open Database, with 16 atoms in the primitive cell.", "The ground states with a U are in PBE+U (U = 2.4 eV on V).", "A method without structure_from relaxed the crystal itself. Its time sums all of its runs on this crystal, with any search of magnetic orders. A method with structure_from starts from that ground state, whose runs its time leaves out, and so does one with relaxed_again_from, which then relaxes the crystal by its own method. Runs on elements and free atoms, which many crystals share, are mostly left out too. Machines differ, so like runs' times can differ severalfold. K-points are counted before symmetry."], "calculated": {"the local density approximation": [{"method": "LDA", "program": "our DFT code", "values": {"volume": 13.28, "a": 9.64, "b": 4.914, "c": 9.906, "β": 115.09}, "vCPU_hours": 0.35, "longest_run": "Our DFT code, LDA single point (16 atoms, 64 k-points, spin-polarised, light settings): 55 s on 4 vCPUs (Intel Xeon)"}], "GGAs": [{"method": "AM05", "program": "VASP 6.6.1", "values": {"volume": 14.37, "a": 10.075, "b": 5.061, "c": 10.004, "β": 115.66}}, {"method": "BLYP", "program": "our DFT code", "values": {"volume": 16.79, "a": 11.277, "b": 5.211, "c": 10.41, "β": 118.58}, "vCPU_hours": 0.14, "longest_run": "Our DFT code, BLYP relaxation (16 atoms, 50 k-points, 10 steps): 36 s on 4 vCPUs (Intel Xeon)"}, {"method": "PBE", "program": "VASP 6.6.1", "values": {"volume": 15.35, "a": 10.482, "b": 5.132, "c": 10.195, "β": 116.38}}, {"method": "PBE", "program": "our DFT code", "values": {"volume": 15.36, "a": 10.49, "b": 5.135, "c": 10.192, "β": 116.42}, "vCPU_hours": 0.19, "longest_run": "Our DFT code, PBE single point with band energies (16 atoms, 50 k-points, bands at 25 k-points): 27 s on 4 vCPUs (Intel Xeon)"}, {"method": "PBEsol", "program": "our DFT code", "values": {"volume": 14.02, "a": 9.897, "b": 5.008, "c": 10.013, "β": 115.31}, "vCPU_hours": 0.3, "longest_run": "Our DFT code, PBEsol single point (16 atoms, 192 k-points): 28 s on 4 vCPUs (Intel Xeon)"}, {"method": "PBEsol", "program": "VASP 6.6.1", "values": {"volume": 14.01, "a": 9.89, "b": 5.002, "c": 10.03, "β": 115.38}}, {"method": "revPBE", "program": "our DFT code", "values": {"volume": 16.77, "a": 11.092, "b": 5.294, "c": 10.363, "β": 118.17}, "vCPU_hours": 0.14, "longest_run": "Our DFT code, revPBE relaxation (16 atoms, 50 k-points, 9 steps): 24 s on 4 vCPUs (Intel Xeon)"}, {"method": "RPBE", "program": "our DFT code", "values": {"volume": 17.89, "a": 11.642, "b": 5.399, "c": 10.516, "β": 119.97}, "vCPU_hours": 0.17, "longest_run": "Our DFT code, RPBE relaxation (16 atoms, 50 k-points, 10 steps): 31 s on 4 vCPUs (Intel Xeon)"}], "GGAs with dispersion forces": [{"method": "BEEF-vdW", "program": "VASP 6.6.1", "values": {"volume": 15.96, "a": 10.719, "b": 5.15, "c": 10.343, "β": 116.55}}, {"method": "optB86b-vdW", "program": "VASP 6.6.1", "values": {"volume": 14.38, "a": 9.953, "b": 5.046, "c": 10.129, "β": 115.19}}, {"method": "optB88-vdW", "program": "VASP 6.6.1", "values": {"volume": 14.71, "a": 10.151, "b": 5.044, "c": 10.193, "β": 115.6}}, {"method": "PBE+D3", "program": "our DFT code", "values": {"volume": 14.41, "a": 9.974, "b": 5.034, "c": 10.166, "β": 115.38}, "vCPU_hours": 0.35, "longest_run": "Our DFT code, PBE+D3 single point (16 atoms, 64 k-points, spin-polarised, light settings): 52 s on 4 vCPUs (Intel Xeon)"}, {"method": "rev-vdW-DF2", "program": "VASP 6.6.1", "values": {"volume": 14.53, "a": 10.072, "b": 5.047, "c": 10.133, "β": 115.45}}, {"method": "revPBE+D3", "program": "our DFT code", "values": {"volume": 14.34, "a": 9.812, "b": 5.053, "c": 10.211, "β": 114.99}, "vCPU_hours": 0.34, "longest_run": "Our DFT code, revPBE+D3 single point (16 atoms, 64 k-points, spin-polarised, light settings): 50 s on 4 vCPUs (Intel Xeon)"}, {"method": "rVV10", "program": "VASP 6.6.1", "values": {"volume": 14.95, "a": 10.254, "b": 5.03, "c": 10.308, "β": 115.89}}, {"method": "vdW-DF-cx", "program": "VASP 6.6.1", "values": {"volume": 14.09, "a": 9.8, "b": 5.031, "c": 10.087, "β": 114.95}}, {"method": "vdW-DF2", "program": "VASP 6.6.1", "values": {"volume": 16.38, "a": 11.036, "b": 5.083, "c": 10.545, "β": 117.62}}, {"method": "vdW-DF3-opt2", "program": "VASP 6.6.1", "values": {"volume": 14.4, "a": 10.018, "b": 5.035, "c": 10.109, "β": 115.36}}], "meta-GGAs": [{"method": "LAK", "program": "VASP 6.6.1", "values": {"volume": 15.54, "a": 10.752, "b": 5.007, "c": 10.377, "β": 117.11}}, {"method": "MS2", "program": "VASP 6.6.1", "values": {"volume": 14.23, "a": 9.863, "b": 5.035, "c": 10.143, "β": 115.3}}, {"method": "revTPSS", "program": "VASP 6.6.1", "values": {"volume": 14.16, "a": 9.692, "b": 5.052, "c": 10.204, "β": 114.89}}, {"method": "r²SCAN", "program": "our DFT code", "values": {"volume": 14.45, "a": 10.083, "b": 4.986, "c": 10.202, "β": 115.64}, "vCPU_hours": 0.21, "longest_run": "Our DFT code, r²SCAN single point (16 atoms, 50 k-points, spin-polarised): 18 s on 4 vCPUs (AMD EPYC)"}, {"method": "r²SCAN", "program": "VASP 6.6.1", "values": {"volume": 14.45, "a": 10.086, "b": 4.986, "c": 10.208, "β": 115.71}}, {"method": "r²SCAN", "program": "ABINIT 10.8.3", "values": {"volume": 14.47, "a": 10.089, "b": 4.99, "c": 10.203, "β": 115.63}}, {"method": "r²SCAN+D3", "program": "our DFT code", "values": {"volume": 14.13, "a": 9.873, "b": 4.972, "c": 10.179, "β": 115.21}, "vCPU_hours": 0.29, "longest_run": "Our DFT code, r²SCAN+D3 single point (16 atoms, 30 k-points, spin-polarised, light settings): 25 s on 4 vCPUs (Intel Xeon)"}, {"method": "r²SCAN+D4", "program": "our DFT code", "values": {"volume": 14.19, "a": 9.915, "b": 4.972, "c": 10.193, "β": 115.33}, "vCPU_hours": 0.26, "longest_run": "Our DFT code, r²SCAN+D4 single point with band energies (16 atoms, 50 k-points, bands at 98 k-points): 20 s on 16 vCPUs (Intel Xeon)"}, {"method": "r²SCAN+rVV10", "program": "our DFT code", "values": {"volume": 14.08, "a": 9.834, "b": 4.973, "c": 10.18, "β": 115.15}, "vCPU_hours": 0.36, "longest_run": "Our DFT code, r²SCAN+rVV10 single point with band energies (16 atoms, 50 k-points, bands at 15 k-points): 27 s on 4 vCPUs (Intel Xeon)"}, {"method": "SCAN", "program": "VASP 6.6.1", "values": {"volume": 14.3, "a": 10.029, "b": 4.985, "c": 10.159, "β": 115.69}}], "functionals with a Hubbard U": [{"method": "PBE+U", "program": "our DFT code", "values": {"volume": 15.4, "a": 10.504, "b": 5.132, "c": 10.206, "β": 116.43}, "vCPU_hours": 0.22, "longest_run": "Our DFT code, PBE+U single point (16 atoms, 192 k-points): 29 s on 4 vCPUs (Intel Xeon)"}], "hybrid functionals": [{"method": "B3LYP", "program": "our DFT code", "values": {"volume": 16.34, "a": 11.143, "b": 5.147, "c": 10.341, "β": 118.18}, "vCPU_hours": 1.2, "longest_run": "Our DFT code, B3LYP relaxation (16 atoms, 24 k-points, 12 steps): 2.0 min on 16 vCPUs (Intel Xeon)"}, {"method": "HSE06", "program": "our DFT code", "values": {"volume": 15.41, "a": 10.678, "b": 5.085, "c": 10.191, "β": 116.95}, "vCPU_hours": 1.3, "longest_run": "Our DFT code, HSE06 relaxation (16 atoms, 24 k-points, 9 steps): 3.0 min on 16 vCPUs (Intel Xeon)"}, {"method": "HSE06+D3", "program": "our DFT code", "values": {"volume": 14.28, "a": 10.078, "b": 4.965, "c": 10.144, "β": 115.79}, "vCPU_hours": 1.0, "longest_run": "Our DFT code, HSE06+D3 relaxation (16 atoms, 24 k-points, 8 steps): 68 s on 16 vCPUs (Intel Xeon)"}, {"method": "HSEsol", "program": "our DFT code", "values": {"volume": 14.28, "a": 10.212, "b": 4.948, "c": 10.092, "β": 116.38}, "vCPU_hours": 2.0, "longest_run": "Our DFT code, HSEsol relaxation (16 atoms, 24 k-points, 6 steps): 4.3 min on 16 vCPUs (Intel Xeon)"}, {"method": "PBE0", "program": "our DFT code", "values": {"volume": 15.33, "a": 10.645, "b": 5.074, "c": 10.183, "β": 116.85}, "vCPU_hours": 1.4, "longest_run": "Our DFT code, PBE0 relaxation (16 atoms, 24 k-points, 10 steps): 3.0 min on 16 vCPUs (Intel Xeon)"}, {"method": "r²SCAN0", "program": "our DFT code", "values": {"volume": 14.7, "a": 10.366, "b": 4.964, "c": 10.238, "β": 116.78}, "vCPU_hours": 1.2, "longest_run": "Our DFT code, r²SCAN0 relaxation (16 atoms, 24 k-points, 10 steps): 2.1 min on 16 vCPUs (Intel Xeon)"}, {"method": "r²SCANh", "program": "our DFT code", "values": {"volume": 14.55, "a": 10.199, "b": 4.974, "c": 10.205, "β": 115.96}, "vCPU_hours": 0.73, "longest_run": "Our DFT code, r²SCANh relaxation (16 atoms, 24 k-points, 7 steps): 55 s on 16 vCPUs (Intel Xeon)"}]}, "without_a_value": [{"methods": ["r²SCAN-L in VASP"], "why": "Our set-up doesn't run it."}, {"methods": ["OFR2 in VASP"], "why": "Our set-up doesn't run it."}]}